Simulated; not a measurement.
{"formula": "CdAl4O7", "space_group": "C2/c", "property": "Seebeck coefficient against doping and temperature", "of": {"carriers": "holes"}, "method": {"name": "Boltzmann equation at a constant relaxation time, on HSE06's bands with spin–orbit coupling, as our own script fitted them to its levels and r²SCAN's", "program": "The DFT code and BoltzTraP2 26.3.1", "known_error": "In our only tests with gaps over 1 eV in r²SCAN, on three oxides and TiCoSb, whose gaps reach 2.2 eV, it fell short of all 14 measured coefficients, typically by a third."}, "notes": ["BoltzTraP2 interpolated the bands from 154 k-points that symmetry leaves distinct, and misses further points near the edges by about 1 meV.", "Each mass is that of one parabolic band with as many holes and the same conductivity or Seebeck coefficient.", "While one sign of carrier conducts, the coefficient depends on how the relaxation time changes with energy, and not on its length. The second set of values has scattering in proportion to the density of states, which in doped crystals missed measurements by more, nearly always falling short, and sometimes had the wrong sign.", "The highest power factor is sought among the dopings of 10¹⁷ to 10²¹ per cm³ that give the coefficient the carriers' own sign, and leave the Fermi level within 0.5 eV of the gap.", "Doping only moves the Fermi level in the static crystal's bands, which is crude at 10²¹ per cm³. Phonon drag and polarons are left out, and whether the crystal can be so doped or so heated isn't calculated.", "The remaining notes are on the crystal's structure and ground state.", "The gap in r²SCAN is typically 20 to 30% too narrow, by our tests."], "caution": "Some of these results are doubtful; see the notes after them.", "values": {"net_doping_per_cm3": [1e+18, 1e+19, 1e+20, 1e+21], "seebeck_coefficient_microvolt_per_K": {"300 K": [688, 489, 290, 78], "600 K": [718, 520, 320, 108], "900 K": [735, 537, 337, 129]}, "seebeck_coefficient_with_scattering_by_density_of_states_microvolt_per_K": {"300 K": [714, 516, 319, 108], "600 K": [745, 546, 347, 129], "900 K": [751, 552, 352, 137]}, "seebeck_coefficient_by_axis_microvolt_per_K": {"best conducting": {"300 K": [689, 490, 291, 78], "600 K": [718, 520, 320, 108], "900 K": [734, 535, 335, 126]}, "second": {"300 K": [608, 410, 210, 37], "600 K": [707, 510, 316, 191], "900 K": [865, 668, 475, 324]}, "third": {"300 K": [592, 393, 191, -52], "600 K": [726, 529, 340, 332], "900 K": [968, 771, 579, 415]}}, "conductivity_over_relaxation_time_1e18_per_ohm_m_s": {"300 K": [0.013, 0.13, 1.3, 12], "600 K": [0.012, 0.12, 1.2, 11], "900 K": [0.011, 0.11, 1.1, 10]}, "conductivity_over_relaxation_time_by_axis_1e18_per_ohm_m_s": {"best conducting": {"300 K": [0.039, 0.39, 3.9, 37], "600 K": [0.037, 0.37, 3.6, 34], "900 K": [0.033, 0.33, 3.3, 29]}, "second": {"300 K": [0.00034, 0.0034, 0.03, 0.12], "600 K": [0.0002, 0.002, 0.019, 0.15], "900 K": [0.00023, 0.0023, 0.023, 0.27]}, "third": {"300 K": [0.00013, 0.0013, 0.012, 0.029], "600 K": [6.8e-05, 0.00068, 0.0064, 0.045], "900 K": [0.00012, 0.0012, 0.012, 0.16]}}, "fermi_level_below_the_valence_band_top_eV": {"300 K": [-0.15, -0.09, -0.03, 0.06], "600 K": [-0.34, -0.22, -0.1, 0.06], "900 K": [-0.54, -0.36, -0.18, 0.04]}, "conductivity_mass_in_electron_masses": {"300 K": [2.1, 2.1, 2.1, 2.3], "600 K": [2.3, 2.3, 2.3, 2.5], "900 K": [2.6, 2.6, 2.6, 2.8]}, "seebeck_mass_in_electron_masses": {"300 K": [4.5, 4.5, 4.4, 2.7], "600 K": [2.9, 2.8, 2.8, 2.0], "900 K": [2.2, 2.2, 2.1, 1.7]}, "highest_power_factor_over_relaxation_time_1e10_W_per_m_K2_s": {"300 K": 14, "600 K": 18, "900 K": 20}, "doping_at_that_power_factor_per_cm3": {"300 K": 3e+20, "600 K": 4e+20, "900 K": 5e+20}, "seebeck_coefficient_at_that_power_factor_microvolt_per_K": {"300 K": 187, "600 K": 189, "900 K": 194}, "gap_of_these_bands_eV": 4.92}, "structure": {"cell": {"a": 12.629, "b": 8.854, "c": 5.417, "beta": 105.39}, "sites": [["Cd", "4e", 0, 0.2101, 0.25], ["Al", "8f", 0.1226, 0.4383, 0.7388], ["Al", "8f", 0.1578, 0.0835, 0.8159], ["O", "4e", 0, 0.4712, 0.25], ["O", "8f", 0.1144, 0.0652, 0.0963], ["O", "8f", 0.1162, 0.2504, 0.648], ["O", "8f", 0.1962, 0.4461, 0.0715]], "relaxed_in": "r²SCAN", "starting_structure": "a calculated one from the Materials Project"}, "ground_state": {"method": "r²SCAN", "program": "dft", "energy_above_hull_meV_per_atom": 20, "magnetic_order": "none"}, "notes_on_the_results": {"notes": ["The bands are r²SCAN's, corrected by a fit to HSE06's own levels at 36 k-points. Near the edges the fit misses a point that is left out of it by about 2 meV, on average.", "The bands have a gap of 4.92 eV, against a gap of 3.80 eV in r²SCAN with spin–orbit coupling.", "Within 0.3 eV of their top, the valence bands have maxima at Γ (one valley).", "The values without an axis are for grains of all orientations side by side. In so low a symmetry the axes are the conductivity's principal ones, which are found anew at each doping and temperature. It can conduct under 5% as well along the second and along the third as it does at best, so the coefficient there is of little use."]}, "run_times": {"this_property": ["r²SCAN+SOC single point with band energies, 5 runs (24 atoms, 36 k-points): from 14 s (bands at 6 k-points) to 38 s (bands at 65 k-points) on 16 vCPUs, summing to 2.2 min.", "Gaussian-process model of a hybrid's correction to the bands, 3 runs: 1 to 2 s each on 4 vCPUs (Intel Xeon), summing to 4 s.", "HSE06+SOC single point with band energies, 2 runs (24 atoms, 12 k-points, light settings): 1.9 min (bands at 12 k-points) and 2.4 min (bands at 18 k-points) on 16 vCPUs.", "BoltzTraP2, band interpolation and Boltzmann transport (24 atoms, 12 bands, 154 irreducible k-points): 6 s on 4 vCPUs (Intel Xeon).", "BoltzTraP2, band interpolation and search for valleys (24 atoms, 12 bands, 154 irreducible k-points): 2 s on 4 vCPUs (Intel Xeon).", "Together these used 1.7 vCPU-hours."]}}